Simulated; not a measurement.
{"formula": "LiFeMo2O8", "space_group": "P-1", "property": "band gap and magnetic moments under pressure", "method": {"name": "r²SCAN+U (U = 2.5 eV on Fe and 2.7 eV on Mo), from cells of slightly less and more volume with the shape and atoms relaxed, at 0 K", "program": "dft", "known_error": "In our tests of r²SCAN on nine mostly stiff crystals without moments, the gap's dE/d ln V was on average 1.0 eV from the measured one and its dE/dP 7 meV per GPa, though a soft crystal's error per GPa can be many times that, and those tests say nothing of a magnet's slopes."}, "notes": ["The remaining notes are on the crystal's structure and ground state.", "In our tests on oxides, the gap in r²SCAN with a U missed measured ones by 0.5 eV on average, and was about as often too wide as too narrow.", "r²SCAN+U can choose the wrong magnetic order, or give one to a crystal that really has none."], "caution": "Some of these results are doubtful; see the notes after them.", "structure": {"cell": {"a": 6.767, "b": 7.135, "c": 7.37, "alpha": 91.01, "beta": 110.18, "gamma": 105.06}, "sites": [["Li", "2i", 0.2259, 0.0505, 0.2522], ["Fe", "2i", 0.4021, 0.6015, 0.8172], ["Mo", "2i", 0.1774, 0.5349, 0.2828], ["Mo", "2i", 0.3329, 0.0772, 0.7852], ["O", "2i", 0.0938, 0.9854, 0.8278], ["O", "2i", 0.1113, 0.5492, 0.8479], ["O", "2i", 0.235, 0.542, 0.5361], ["O", "2i", 0.2562, 0.0778, 0.5383], ["O", "2i", 0.2814, 0.7729, 0.2401], ["O", "2i", 0.3121, 0.3689, 0.2288], ["O", "2i", 0.4247, 0.3397, 0.8886], ["O", "2i", 0.4827, 0.8885, 0.8448]], "relaxed_in": "r²SCAN+U (U = 2.5 eV on Fe and 2.7 eV on Mo)", "starting_structure": "a measured one from the Crystallography Open Database"}, "values": {"gap_slope_with_pressure_meV_per_GPa": -23.2, "gap_slope_with_log_volume_eV": 0.91, "least_direct_gap_slope_with_log_volume_eV": null, "log_moment_slope_with_log_volume": 0.1, "hydrostatic_bulk_modulus_GPa": 39.1}, "ground_state": {"method": "r²SCAN+U", "program": "dft", "energy_above_hull_meV_per_atom": 0, "band_gap_eV": 2.81, "magnetic_order": "antiferromagnetic"}, "notes_on_the_results": {"notes": ["With 2% less and more volume (steps of 0.02 in ln V), and the shape and atoms relaxed, in the same magnetic order, the pressure changes by +0.76 and −0.80 GPa, which is a bulk modulus of 39.1 GPa. Each 1% of volume changes a by 0.14%, b by −0.18% and c by 1.02%, and the angles too.", "The r²SCAN+U gap changes by −21 meV when squeezed and by +16 meV when stretched, so dE/d ln V is 0.91 eV and dE/dP is −23.2 meV per GPa.", "The least direct gap changes by −16 meV when squeezed and by +6 meV when stretched. Those make no single slope. The squeezed side alone gives a dE/d ln V of 0.80 eV and the stretched side 0.28, and neither counts as a result.", "The integral of the spin density's size, which is 0.40 μB per atom, changes by −0.19% when squeezed and by +0.21% when stretched, so d ln m/d ln V is 0.10.", "A slope of under 1 eV in the volume is within the method's error, so even its sign is unsure."]}, "run_times": {"this_property": ["r²SCAN+U relaxation in a fixed cell, 11 runs (48 atoms, 72 k-points, spin-polarised): from 3.6 min (5 steps) to 7.3 min (7 steps) on 16 vCPUs (AMD EPYC), summing to 54 min.", "r²SCAN+U single point with band energies, 3 runs (48 atoms, 72 k-points, spin-polarised): from 86 s (bands at 39 k-points) to 93 s (bands at 50 k-points) on 16 vCPUs (AMD EPYC), summing to 4.5 min.", "Together these used 15 vCPU-hours."]}}